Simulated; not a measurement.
{"material": "amorphous SiO₂/largely crystalline HfO₂ with an oxide layer of Be, at 3.6×10¹⁴ cations/cm²", "family": "thinner and thicker dipole layers between amorphous silica and largely crystalline hafnia", "design": {"dopant": "Be", "codopant": null, "share": 50, "cations": 4}, "added_cations_1e14_per_cm2": {"Be": 3.63}, "method": "Learned potentials made this structure. NEP89 quenched the two films, and PET-MAD relaxed them, and then, with every mass set to 25 u, melted the middle of the stack at 5000 K, held it at 3200 K for 4.5 ps, cooled it to 1400 K in 9 ps and then to 100 K, and relaxed it. r²SCAN at 500 eV (PAW, Γ point, dipole correction) then relaxed it for up to 12 steps, towards 0.12 eV/Å. Atoms tagged 0 stayed where the potentials put them, and those tagged 2 moved as one body. The undoped stacks' and crystalline oxides' values were calculated beforehand in the DFT code, with the same PAW files. A threshold shift is the vacuum step of a blank, which is the same stack with a layer of HfO₂, less this stack's. The blank's layer has as many cations as this one. What HSE06 adds to the blank is taken from a blank with eight. No cell was tested for whether bonds still join the silica to the hafnia.", "check_against_measurements": "At this dose the method failed its check. With La, Al and Y, mean shifts from the blank were 0.165 V off, where predicting no shift gives 0.166, though the three came out in the measured order. From the stack with no layer, which wasn't the check's zero, they were 0.05 V off. The measured values were interpolated or scaled from other doses, and the other elements and quantities are unchecked at this one. No measured shift was compared for Be.", "limits": "There is no silicon channel, gate metal or fixed charge, and the layer was put at the interface by hand. The potentials have no explicit long-range electrostatics. PET-MAD's energies favour large dipoles more than r²SCAN's do, so it probably exaggerates differences between layers. The slab's free faces can set its gap. The melt's height is fixed by an assumed volume for each oxide, which the added thickness mostly repeats.", "note": "This is one small glass. Its step scatters from glass to glass by 0.6 to 1.2 V, depending on the layer, so only the mean of many is a prediction. A state's shares are as the DFT code divides it among the atoms, and another division would give other shares.", "zero_of_the_shifts": "The blank only adds HfO₂ to HfO₂, which should shift nothing, yet its vacuum step lies 0.21 ± 0.05 V from that of the stack with no layer, for an unknown cause. So the zero of these shifts is unsure by about that much, and those from the blank were mostly more negative than the measured ones.", "threshold_shift_of_all_cells_V": {"mean": 0.007, "standard_error": 0.064, "cells": 128, "mean_from_the_stack_with_no_layer": 0.22}, "r2SCAN": {"vacuum_step_hafnia_less_silica_eV": -1.299, "slab_gap_eV": 4.385, "highest_filled_state_shares": {"O": 0.95, "Si": 0.02, "Hf": 0.02, "Be": 0.02}, "lowest_empty_state_shares": {"O": 0.4, "Si": 0.0, "Hf": 0.6, "Be": 0.0}, "threshold_shift_V": -0.297, "largest_force_left_eV_per_angstrom": 0.093, "dopants": {"Be": {"effective_coordination_number": 3.24, "oxygen_bond_angstrom": 1.581, "share_of_its_oxygens_on_Si": 0.42, "share_of_its_oxygens_on_Hf": 0.58}}, "Si_O_Si_bridges": 44, "oxygens_on_one_Si": 8, "O_O_bonds": 0}, "structure_from_the_learned_potentials": {"cell_angstrom": [10.5, 10.5, 27.0], "elements": "O O Si O O O O O O Si Si O Si Si Si O O O Si O O O Si O O O Si Si O O Si O O O Si O Si O O Si O O O O O Si O Si O Si Si O O Si Si Si O O O O O Si O O O O Si Si O O O O Hf O O Hf Hf O O Hf O O O Hf O O O O O O O O O Hf O O O Hf Hf O O Hf O Hf O O Hf O Hf O Hf O O O Hf O Hf Hf O O O O O Hf Hf O Hf Hf Hf Hf O O O O O O Hf O O O O Hf O O Be O Be O O Be O Be", "tags": "01111011100000101111101111100001011011100010001001100011011011101101010121122121111122211211222211222111122221212111122222112112111111221122222211111111", "positions_angstrom": [[4.499, 5.243, 8.028], [1.981, 2.663, 9.693], [4.279, 2.362, 13.097], [6.333, 7.744, 11.862], [4.991, 7.146, 15.771], [5.368, 9.921, 7.857], [4.633, 3.542, 14.085], [9.232, 0.346, 9.703], [0.083, 6.34, 10.106], [0.792, 3.009, 8.678], [7.914, 2.068, 6.404], [8.447, 5.785, 8.537], [2.76, 0.124, 5.663], [0.438, 2.083, 5.893], [8.995, 6.565, 9.852], [2.792, 8.955, 5.25], [1.93, 4.867, 11.152], [8.786, 8.197, 9.736], [1.048, 6.2, 11.385], [8.371, 6.12, 11.272], [0.74, 9.104, 9.59], [0.823, 3.657, 5.509], [6.794, 6.17, 11.663], [5.983, 0.988, 9.863], [10.019, 9.581, 11.841], [7.938, 2.111, 11.149], [0.596, 0.27, 12.263], [3.788, 9.513, 8.051], [1.086, 4.467, 7.959], [6.609, 2.054, 5.399], [2.963, 7.455, 6.081], [3.946, 6.624, 10.247], [4.731, 3.863, 5.773], [5.567, 1.834, 12.311], [4.73, 5.395, 9.637], [4.02, 1.155, 5.245], [2.79, 3.546, 10.774], [2.027, 7.604, 11.365], [6.468, 5.448, 13.046], [8.201, 5.135, 7.08], [9.337, 1.757, 5.651], [6.716, 5.608, 6.511], [0.018, 1.644, 11.61], [8.079, 3.522, 7.108], [2.84, 0.066, 7.283], [6.01, 0.874, 8.273], [6.221, 5.535, 10.263], [5.057, 2.26, 5.931], [9.622, 5.495, 6.31], [9.363, 1.787, 10.472], [6.63, 1.163, 11.33], [3.342, 8.028, 7.558], [1.396, 0.926, 5.203], [5.08, 5.308, 6.498], [2.081, 9.077, 10.498], [6.606, 8.968, 12.888], [7.493, 1.018, 7.594], [1.996, 10.253, 11.61], [3.039, 2.669, 12.092], [1.676, 6.366, 6.098], [4.217, 3.954, 10.198], [3.86, 9.984, 14.398], [9.872, 2.963, 9.485], [4.261, 6.503, 5.7], [3.395, 9.432, 9.643], [0.418, 5.993, 12.848], [0.707, 5.04, 6.447], [9.752, 9.398, 10.207], [0.707, 1.94, 7.475], [10.013, 7.094, 16.066], [5.08, 1.998, 7.544], [7.052, 10.242, 11.978], [9.06, 4.664, 20.258], [5.582, 10.363, 18.11], [0.019, 9.87, 15.92], [3.808, 2.078, 21.363], [7.308, 2.078, 21.365], [1.882, 2.15, 18.042], [5.558, 6.027, 21.738], [8.919, 8.7, 15.616], [2.06, 10.033, 18.178], [5.43, 7.505, 18.169], [1.758, 3.157, 14.553], [0.384, 4.559, 14.236], [0.304, 8.801, 19.982], [9.061, 3.222, 21.787], [3.808, 8.8, 19.979], [3.541, 5.053, 15.985], [4.338, 10.122, 15.975], [3.812, 6.078, 19.78], [3.779, 6.3, 13.032], [7.354, 10.18, 16.099], [7.303, 8.799, 19.98], [9.053, 9.913, 20.265], [7.306, 6.08, 19.78], [9.054, 0.778, 21.737], [0.452, 4.599, 16.26], [0.498, 6.221, 17.566], [5.556, 9.916, 20.268], [7.313, 3.55, 19.971], [2.057, 3.22, 21.781], [0.435, 0.669, 17.568], [6.914, 2.698, 17.055], [7.593, 0.874, 17.656], [7.645, 7.861, 16.932], [0.309, 6.081, 19.778], [5.561, 4.666, 20.256], [5.557, 0.782, 21.744], [0.305, 7.323, 21.368], [9.146, 10.15, 18.187], [3.807, 7.324, 21.368], [2.468, 9.236, 14.413], [9.052, 8.468, 21.792], [5.464, 4.776, 18.092], [8.608, 3.785, 16.367], [2.1, 7.335, 17.418], [7.047, 6.132, 17.691], [0.307, 2.077, 21.362], [2.056, 6.024, 21.734], [3.811, 3.548, 19.97], [2.057, 0.778, 21.735], [0.304, 0.83, 19.778], [7.116, 5.089, 16.01], [5.811, 8.81, 16.652], [7.303, 7.324, 21.369], [9.188, 3.745, 14.458], [2.386, 3.463, 16.59], [2.056, 9.912, 20.263], [4.93, 5.537, 14.341], [3.78, 6.332, 17.555], [0.833, 0.63, 13.8], [1.981, 0.985, 15.949], [4.24, 2.59, 17.0], [2.148, 4.877, 18.131], [3.814, 0.83, 19.78], [2.056, 8.467, 21.791], [3.569, 0.755, 17.613], [7.764, 8.587, 13.967], [7.304, 0.83, 19.781], [0.309, 3.55, 19.968], [5.554, 8.471, 21.797], [2.06, 4.664, 20.256], [9.057, 6.026, 21.736], [5.559, 3.224, 21.783], [1.303, 10.102, 15.015], [5.173, 9.376, 13.637], [1.947, 1.586, 14.457], [9.358, 2.004, 17.117], [8.935, 5.087, 18.012], [3.523, 6.845, 11.662], [3.58, 1.08, 13.919], [5.54, 3.398, 17.271]]}, "structure_after_r2SCAN": {"cell_angstrom": [10.5, 10.5, 27.0], "elements": "O O Si O O O O O O Si Si O Si Si Si O O O Si O O O Si O O O Si Si O O Si O O O Si O Si O O Si O O O O O Si O Si O Si Si O O Si Si Si O O O O O Si O O O O Si Si O O O O Hf O O Hf Hf O O Hf O O O Hf O O O O O O O O O Hf O O O Hf Hf O O Hf O Hf O O Hf O Hf O Hf O O O Hf O Hf Hf O O O O O Hf Hf O Hf Hf Hf Hf O O O O O O Hf O O O O Hf O O Be O Be O O Be O Be", "tags": "01111011100000101111101111100001011011100010001001100011011011101101010121122121111122211211222211222111122221212111122222112112111111221122222211111111", "positions_angstrom": [[4.499, 5.243, 8.028], [1.986, 2.639, 9.675], [4.24, 2.314, 13.073], [6.261, 7.752, 11.798], [4.824, 7.065, 15.699], [5.368, 9.921, 7.857], [4.614, 3.46, 14.091], [9.249, 0.358, 9.632], [0.058, 6.349, 10.09], [0.792, 3.009, 8.678], [7.914, 2.068, 6.404], [8.447, 5.785, 8.537], [2.76, 0.124, 5.663], [0.438, 2.083, 5.893], [8.976, 6.59, 9.834], [2.792, 8.955, 5.25], [1.888, 4.85, 11.104], [8.779, 8.212, 9.648], [1.016, 6.186, 11.367], [8.342, 6.186, 11.26], [0.754, 9.087, 9.523], [0.823, 3.657, 5.509], [6.76, 6.19, 11.636], [5.976, 0.989, 9.859], [9.992, 9.562, 11.749], [7.936, 2.096, 11.132], [0.561, 0.24, 12.191], [3.788, 9.513, 8.051], [1.086, 4.467, 7.959], [6.609, 2.054, 5.399], [2.963, 7.455, 6.081], [3.93, 6.616, 10.231], [4.731, 3.863, 5.773], [5.547, 1.826, 12.294], [4.722, 5.391, 9.63], [4.02, 1.155, 5.245], [2.778, 3.543, 10.753], [2.004, 7.581, 11.349], [6.442, 5.465, 13.02], [8.201, 5.135, 7.08], [9.337, 1.757, 5.651], [6.716, 5.608, 6.511], [0.01, 1.633, 11.56], [8.079, 3.522, 7.108], [2.84, 0.066, 7.283], [6.01, 0.874, 8.273], [6.212, 5.523, 10.247], [5.057, 2.26, 5.931], [9.622, 5.495, 6.31], [9.352, 1.782, 10.429], [6.621, 1.16, 11.325], [3.342, 8.028, 7.558], [1.396, 0.926, 5.203], [5.08, 5.308, 6.498], [2.073, 9.046, 10.464], [6.533, 8.956, 12.844], [7.493, 1.018, 7.594], [1.971, 10.236, 11.561], [3.018, 2.666, 12.07], [1.676, 6.366, 6.098], [4.207, 3.953, 10.191], [3.748, 9.92, 14.306], [9.865, 2.981, 9.472], [4.261, 6.503, 5.7], [3.405, 9.418, 9.642], [0.362, 5.939, 12.815], [0.707, 5.04, 6.447], [9.759, 9.398, 10.114], [0.707, 1.94, 7.475], [9.784, 7.086, 16.114], [5.08, 1.998, 7.544], [7.027, 10.241, 11.979], [8.836, 4.524, 20.15], [5.374, 10.253, 18.035], [-0.115, 9.826, 15.806], [3.585, 1.937, 21.256], [7.085, 1.938, 21.258], [1.658, 2.062, 17.943], [5.334, 5.886, 21.631], [8.74, 8.7, 15.625], [1.842, 9.935, 18.075], [5.228, 7.385, 18.106], [1.645, 3.064, 14.459], [0.234, 4.407, 14.096], [0.081, 8.66, 19.874], [8.837, 3.082, 21.68], [3.584, 8.66, 19.871], [3.411, 4.941, 15.917], [4.182, 10.037, 15.888], [3.589, 5.938, 19.672], [3.742, 6.208, 12.987], [7.132, 10.113, 16.024], [7.079, 8.658, 19.873], [8.829, 9.772, 20.157], [7.083, 5.94, 19.672], [8.83, 0.638, 21.63], [0.294, 4.58, 16.086], [0.307, 6.125, 17.484], [5.332, 9.776, 20.16], [7.089, 3.41, 19.864], [1.834, 3.079, 21.674], [0.239, 0.591, 17.464], [6.701, 2.601, 16.917], [7.381, 0.795, 17.568], [7.418, 7.766, 16.852], [0.085, 5.94, 19.671], [5.337, 4.526, 20.149], [5.333, 0.641, 21.637], [0.081, 7.183, 21.26], [8.934, 10.015, 18.041], [3.583, 7.184, 21.26], [2.356, 9.174, 14.305], [8.829, 8.328, 21.685], [5.269, 4.657, 17.986], [8.387, 3.67, 16.226], [1.908, 7.228, 17.348], [6.85, 6.024, 17.584], [0.083, 1.936, 21.254], [1.832, 5.884, 21.627], [3.587, 3.408, 19.862], [1.833, 0.637, 21.627], [0.081, 0.689, 19.671], [6.89, 4.995, 15.876], [5.618, 8.71, 16.597], [7.079, 7.184, 21.261], [9.026, 3.611, 14.339], [2.216, 3.38, 16.497], [1.832, 9.771, 20.155], [4.891, 5.458, 14.312], [3.582, 6.23, 17.476], [0.751, 0.581, 13.732], [1.869, 0.901, 15.866], [4.042, 2.479, 16.939], [1.938, 4.76, 18.03], [3.59, 0.689, 19.673], [1.832, 8.327, 21.683], [3.364, 0.646, 17.513], [7.664, 8.54, 13.932], [7.08, 0.69, 19.674], [0.085, 3.409, 19.86], [5.33, 8.331, 21.689], [1.836, 4.523, 20.149], [8.833, 5.886, 21.629], [5.335, 3.084, 21.675], [1.19, 10.037, 14.926], [5.078, 9.335, 13.562], [1.875, 1.508, 14.38], [9.142, 1.914, 17.029], [8.71, 4.937, 17.888], [3.504, 6.814, 11.647], [3.505, 1.028, 13.853], [5.331, 3.311, 17.122]]}, "run_times": ["melt and quench of 2 cells with the learned potential PET-MAD, 64 runs (152 atoms): 2,042 to 4,110 s each on 4 vCPUs (AMD EPYC, Intel Xeon).", "r²SCAN relaxation, 128 runs (152 atoms): 95 to 919 s each on 16 vCPUs (AMD EPYC, Intel Xeon).", "HSE06 single point, 4 runs (152 atoms): 384 to 696 s each on 16 vCPUs (AMD EPYC, Intel Xeon)."]}